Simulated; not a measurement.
{"formula": "Ba2Ni2Ga", "space_group": "C2/c", "property": "electric field gradients and quadrupole couplings", "method": {"name": "r²SCAN", "program": "our DFT code", "known_error": "In our tests on 74 crystals, 83 quadrupole couplings of various elements lay typically 10% from the measured ones, and within 25% four times in five, though small ones can be far off."}, "notes": ["The gradients are for atoms at rest. Vzz is the tensor's principal value of largest size. A coupling is the size of eQVzz/h, for the isotope's tabulated quadrupole moment Q (Stone, IAEA, INDC(NDS)-0833, 2021).", "The gradient at Ni is less sure than the known error says. In our repeats of gradients over 0.3 × 10²¹ V/m² that passed our other checks, our DFT code's and VASP's sizes differed by over a quarter at 17 of 48 sites of Ni and 12 of 44 of Ir, against 4% of all others."], "caution": "Some of these results are doubtful; see the notes after them.", "structure": {"cell": {"a": 10.598, "b": 6.116, "c": 8.034, "beta": 103.1}, "sites": [["Ba", "8f", 0.1558, 0.1153, 0.1571], ["Ni", "8f", 0.0982, 0.3974, 0.5063], ["Ga", "4e", 0, 0.6046, 0.25]], "relaxed_in": "r²SCAN", "starting_structure": "a guess, made by putting other elements into a known structure and scaling its cell"}, "values": {"sites": {"Ba": {"Vzz_1e21_V_per_m2": -8.92, "asymmetry": 0.83, "isotope": "137Ba", "quadrupole_coupling_size_MHz": 50.9, "highest_NQR_line_MHz": 28.3}, "Ni": {"Vzz_1e21_V_per_m2": 1.91, "asymmetry": 0.45, "isotope": "61Ni", "quadrupole_coupling_size_MHz": 7.49, "highest_NQR_line_MHz": 3.87}, "Ga": {"Vzz_1e21_V_per_m2": -4.82, "asymmetry": 0.44, "Vzz_axis": "towards a neighbouring Ni", "isotope": "69Ga", "quadrupole_coupling_size_MHz": 19.9, "highest_NQR_line_MHz": 10.3}}}, "ground_state": {"method": "r²SCAN", "program": "our DFT code", "energy_above_hull_meV_per_atom": 121, "magnetic_order": "none"}, "notes_on_the_results": {"notes": ["By Löwdin's projections, Ga's p orbital along the axis of Vzz holds 0.84 electrons, and the two across it 0.82 each on average. These counts move charge from anions to cations, so they compare only between sites with like neighbours, and to about 0.03 electron. In our tests an imbalance of under 0.2 electron followed the gradient poorly.", "At Ba and Ni, a coarser mesh of k-points may change the gradient by up to a quarter, or by 0.04 × 10²¹ V/m² where it is small.", "Where the asymmetry is near 1, Vzz's sign and axis say little.", "The remaining notes are on the crystal's structure and ground state.", "The crystal's relaxation moved far from the starting structure.", "The crystal lies 121 meV per atom above another structure of this formula, one from Alexandria in space group R-3m."]}, "run_times": {"this_property": ["Our DFT code, r²SCAN single point with electric field gradients, 2 runs (10 atoms): 24 s (784 k-points) and 43 s (1,600 k-points) on 16 vCPUs (AMD EPYC).", "Our DFT code, r²SCAN single point (10 atoms, 384 k-points): 21 s on 16 vCPUs (AMD EPYC).", "Together these used 23 vCPU-minutes."]}}